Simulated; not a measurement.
{"formula": "HfMn6Sn6", "space_group": "P6/mmm", "property": "phonon-limited electrical resistivity", "method": {"name": "An attempt at harmonic phonons and their coupling to each spin's electrons by linear response in PBEsol, without spin–orbit coupling, and then at the Boltzmann equation with the spins held as they came out, whose result our own script scales to the converged plasma energies", "program": "dft"}, "notes": ["Magnons and disorder of the spins are left out. They add to the resistivity and mix the two spins' currents, the more so the nearer the ordering temperature is, which isn't calculated here.", "These numbers are for spins that are held in order, which can itself make directions differ. If the real crystal orders only below 300 K, or not at all, then at 300 K its current isn't polarised, and any disordered moments may scatter more than the phonons do.", "It's in PBEsol since we don't run r²SCAN's linear response on magnets.", "The remaining notes are on the crystal's structure and ground state.", "r²SCAN can give a metal moments that are too large, or that the real one lacks, and can choose the wrong order.", "r²SCAN's large moments on Mn made several metals' volumes over 5% too large in our tests."], "caution": "Some of these results are doubtful; see the notes after them.", "structure": {"cell": {"a": 5.544, "c": 9.123}, "sites": [["Hf", "1a", 0, 0, 0], ["Mn", "6i", 0.5, 0, 0.2449], ["Sn", "2c", "1/3", "2/3", 0], ["Sn", "2d", "1/3", "2/3", 0.5], ["Sn", "2e", 0, 0, 0.3279]], "relaxed_in": "r²SCAN", "starting_structure": "a calculated one from the Materials Project"}, "values": {"resistivity_300K_microohm_cm": null}, "ground_state": {"method": "r²SCAN", "program": "dft", "energy_above_hull_meV_per_atom": 13, "magnetic_order": "antiferromagnetic"}, "notes_on_the_results": {"notes": ["No value is given. It is a semimetal or a poor metal, with a plasma energy of 1.15 eV and 0.14 states per eV per atom in PBEsol for both spins together, whose few or slow carriers depend too much on the functional and the mesh.", "The run's numbers follow all the same. They may be far off.", "The DFT code relaxed the crystal again in PBEsol, starting from the ground state's magnetic order, where its volume is 11.3% smaller. The moments within its atoms' spheres are 38% below the ground state's. Linear response gave its harmonic phonons and their coupling to each spin's electrons, on a mesh that stands for a supercell 16 Å wide.", "With the spins held as they came out, the Boltzmann equation gives a perfect crystal 62.5 μΩ cm from phonons at 300 K, as the inverse of its mean conductivity. It is 95.0 in the plane of a and b, and 37.1 along c. The mean free path, weighted by the current, is 12.7 nm.", "Carriers, in PBEsol: those of each spin have a plasma energy of 0.82 eV and 0.071 states per eV per atom, with λ = 0.067 and λ_tr = 0.070. λ_tr counts each collision by how much it turns the current.", "The two spins conduct alike along every direction, so the current isn't polarised.", "By Drude's formula, the resistivity is scaled from the plasma energies on the Fermi surface's mesh to the converged ones. On half as many points along each axis of that mesh, it differs by up to 19%. For a spin that carries much of the current, the density of states on the mesh for the Fermi surface is 9% below the converged one, so λ is probably about as much too low. The phonons' own mesh wasn't refined. The phonons were calculated directly at none of the wavevectors that would double the magnetic cell, so an instability there could be missed."], "on_the_method": {"known_error": "It leaves out magnons and disorder of the spins, and in our tests it gave 0.24 to 0.79 times the measured resistivities of seven magnets that are ordered at 300 K, and Fe's current a polarisation of 21%, against 77% measured in a film (arXiv:2412.20531). Those runs had passed the checks that this one failed."}}, "run_times": {"this_property": ["PBEsol single point (26 atoms, 32 k-points, spin-polarised): 26 s on 4 vCPUs (AMD EPYC).", "PBEsol single point (26 atoms, 300 k-points, spin-polarised): 27 s on 16 vCPUs (AMD EPYC).", "PBEsol relaxation (26 atoms, 98 k-points, spin-polarised, 6 steps): 33 s on 16 vCPUs (AMD EPYC).", "PBEsol DFPT electron–phonon coupling with its ground state and Boltzmann resistivity (26 atoms, 72 k-points, 9-point q-mesh, 1,944-point fine k- and q-mesh, spin-polarised): 14 h on 60 vCPUs (Intel Xeon).", "Together these used 818 vCPU-hours."]}}